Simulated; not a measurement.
{"formula": "SrMg11Ag", "space_group": "C2/m", "property": "electric field gradients and quadrupole couplings", "method": {"name": "r²SCAN", "program": "dft", "known_error": "In our tests on 74 crystals, 83 quadrupole couplings of various elements lay typically 10% from the measured ones, and within 25% four times in five, though small ones can be far off."}, "notes": ["The gradients are for atoms at rest. Vzz is the tensor's principal value of largest size. A coupling is the size of eQVzz/h, for the isotope's tabulated quadrupole moment Q (Stone, IAEA, INDC(NDS)-0833, 2021). A site's number counts its element's sites in the structure's order."], "caution": "Some of these results are doubtful; see the notes after them.", "values": {"sites": {"Sr": {"Vzz_1e21_V_per_m2": 1.0, "asymmetry": 0.03, "isotope": "87Sr", "quadrupole_coupling_size_MHz": 7.38, "highest_NQR_line_MHz": 1.23}, "Mg1": {"Vzz_1e21_V_per_m2": -0.67, "asymmetry": 0.06, "Vzz_axis": "at 14° to its shortest bond (to Ag)", "isotope": "25Mg", "quadrupole_coupling_size_MHz": 3.22, "highest_NQR_line_MHz": 0.965}, "Mg2": {"Vzz_1e21_V_per_m2": 0.42, "asymmetry": 0.82, "Vzz_axis": "at 82° to its shortest bond (to Mg)", "isotope": "25Mg", "quadrupole_coupling_size_MHz": 2.02, "highest_NQR_line_MHz": 0.551}, "Mg3": {"Vzz_1e21_V_per_m2": -0.74, "asymmetry": 0.68, "Vzz_axis": "at 25° to its shortest bond (to Ag)", "isotope": "25Mg", "quadrupole_coupling_size_MHz": 3.57, "highest_NQR_line_MHz": 0.995}, "Mg4": {"Vzz_1e21_V_per_m2": 0.26, "asymmetry": 0.55, "Vzz_axis": "at 81° to its shortest bond (to Mg)", "isotope": "25Mg", "quadrupole_coupling_size_MHz": 1.23, "highest_NQR_line_MHz": 0.35}, "Ag": {"Vzz_1e21_V_per_m2": null}}}, "structure": {"cell": {"a": 5.783, "b": 14.665, "c": 7.82, "beta": 110.49}, "sites": [["Sr", "2a", 0, 0, 0], ["Mg", "2c", 0, 0, 0.5], ["Mg", "4e", 0.25, 0.25, 0], ["Mg", "8j", 0.1015, 0.3932, 0.2237], ["Mg", "8j", 0.1795, 0.1745, 0.3587], ["Ag", "2d", 0, 0.5, 0.5]], "relaxed_in": "r²SCAN", "starting_structure": "a calculated one from the Alexandria database"}, "ground_state": {"method": "r²SCAN", "program": "dft", "energy_above_hull_meV_per_atom": 9, "magnetic_order": "none"}, "notes_on_the_results": {"notes": ["In 10²¹ V/m², Vzz comes out as −0.85 (asymmetry 0.25) at Ag. That isn't given as a value, since it changes much with the k-points.", "At Sr, a coarser mesh of k-points may change the gradient by up to a quarter, or by 0.04 × 10²¹ V/m² where it is small.", "Where the asymmetry is near 1, Vzz's sign and axis say little."]}, "run_times": {"this_property": ["r²SCAN single point with electric field gradients, 2 runs (13 atoms): 17 s (375 k-points) and 21 s (648 k-points) on 16 vCPUs (AMD EPYC)."]}}